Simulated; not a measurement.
{"formula": "Sr3IrN3", "space_group": "P6_3/m", "property": "relaxed structure and formation energy", "method": {"name": "r²SCAN", "program": "dft", "known_error": "On compounds other than oxides and halides in our tests, it missed measured formation enthalpies by 0.06 eV per atom and volumes by 1.6% on average. Its competing phases and elements may have used any of our builds. Put on one zero, their energies agreed within 0.13 meV per atom in nine of ten, but about one magnetic run in fifty ended in another state."}, "notes": ["A learned potential took the relaxation's first steps, and DFT finished it. No distortion of lower symmetry was looked for, except any that an order of spins or orbitals brings, so the crystal may be unstable against one.", "The values with spin–orbit coupling rest on a further run, with no atom moved and the spins started along c. All the others leave it out.", "The hull is built from a list of measured and predicted phases of these elements, in the same method. Most of those were relaxed by a learned potential and then loosely by DFT, which in a few left the potential's cell as it was.", "In our tests the cohesive energies of 22 transition metals missed by 0.4 eV per atom on average, and a compound carries its elements' errors in proportion.", "The states at the Fermi level are averaged over about 0.1 eV.", "The formation energy is relative to fcc Sr (ferromagnetic in r²SCAN, unlike the real metal; the moments lower that metal by about 8 meV per Sr atom), fcc Ir and N₂ molecules.", "Our list of phases has no other structure of this formula, so none was compared.", "The relaxed crystal is itself among the listed phases, one from the Materials Project.", "r²SCAN can give a metal moments that are too large, or that the real one lacks, and can choose the wrong order."], "structure": {"cell": {"a": 7.696, "c": 5.294}, "sites": [["Sr", "6h", 0.3623, 0.0973, 0.25], ["Ir", "2c", "1/3", "2/3", 0.25], ["N", "6h", 0.1059, 0.6992, 0.25]], "relaxed_in": "r²SCAN", "before_relaxation": {"source": "a calculated one from the Materials Project", "space_group": "P6_3/m", "cell": {"a": 7.703, "c": 5.303}, "sites": [["Sr", "6h", 0.3633, 0.0969, 0.25], ["Ir", "2c", "1/3", "2/3", 0.25], ["N", "6h", 0.105, 0.6996, 0.25]]}}, "values": {"formation_energy_eV_per_atom": -0.664, "energy_above_hull_meV_per_atom": 40, "cohesive_energy_eV_per_atom": 4.5, "band_gap_eV": 0.0, "states_at_fermi_level_per_eV_per_atom": 0.47, "unenhanced_sommerfeld_coefficient_mJ_per_K2_per_mol_of_atoms": 1.1, "density_g_per_cm3": 6.08, "volume_Å3_per_atom": 19.39, "magnetic_order": "ferromagnetic", "kind_of_order_is_decided_in_this_method": true, "net_moment_μB_per_formula_unit": 0.93, "formation_energy_with_spin_orbit_eV_per_atom": -0.666, "band_gap_with_spin_orbit_eV": 0.0, "states_at_fermi_level_with_spin_orbit_per_eV_per_atom": 0.56, "dimensions_of_bonding": 3, "is_polar": false, "nearest_neighbours_Å": {"Ir–N": 1.89, "Sr–N": 2.65}, "neighbours": {"Sr": "5 N at 2.65 to 2.90 Å [distorted SrN₅ square pyramid]", "Ir": "3 N at 1.89 Å [IrN₃ trigonal plane]", "N": "1 Ir at 1.89 Å and 5 Sr at 2.65 to 2.90 Å"}, "shortest_distances_of_other_pairs_Å": {"Sr–Ir": 3.21, "Sr–Sr": 3.64}, "lowest_mixture_of_other_formulas": [{"formula": "Sr2IrN2", "space_group": "I4/mmm", "share_of_atoms": 0.714, "formation_energy_eV_per_atom": -0.714, "structure_is_from": "Alexandria"}, {"formula": "SrN", "space_group": "C2/m", "share_of_atoms": 0.286, "formation_energy_eV_per_atom": -0.679, "structure_is_from": "the Materials Project"}], "energy_above_that_mixture_meV_per_atom": 40}, "notes_on_the_results": {"notes": ["Through its 5 N, Sr shares edges with 6 Sr and 1 Ir, and corners with 8 Sr (Sr–N–Sr 83 to 168°) and 3 Ir. Through its 3 N, Ir shares edges with 3 Sr, and corners with 9 Sr."]}, "run_times": {"relaxation_and_ground_state": ["The learned potential PET-MAD, first guess at the structure, which DFT may not use (14 atoms): 11 s on 4 vCPUs (AMD EPYC).", "r²SCAN single point, 3 runs (14 atoms): from 10 s (175 k-points, light settings) to 16 s (80 k-points, spin-polarised, light settings) on 4 vCPUs (AMD EPYC), summing to 40 s.", "r²SCAN single point, 18 runs (spin-polarised): from 9 s (14 atoms, 175 k-points, light settings) to 2.0 min (28 atoms, 168 k-points) on 16 vCPUs (AMD EPYC), summing to 8.1 min.", "r²SCAN relaxation, 6 runs (spin-polarised): from 16 s (14 atoms, 175 k-points, 4 steps) to 2.0 min (28 atoms, 168 k-points, 5 steps) on 16 vCPUs (AMD EPYC), summing to 6.8 min.", "r²SCAN single point with band energies (14 atoms, 320 k-points, bands at 282 k-points, spin-polarised): 49 s on 16 vCPUs (AMD EPYC).", "r²SCAN single point with density of states (14 atoms, 72 k-points, 576-point k-mesh for the density of states, spin-polarised): 13 s on 16 vCPUs (AMD EPYC).", "r²SCAN+SOC single point with density of states (14 atoms, 72 k-points, 576-point k-mesh for the density of states): 78 s on 16 vCPUs (AMD EPYC).", "Together these used 4.7 vCPU-hours."]}}